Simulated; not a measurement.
{"material": "amorphous Mg₀.₉Ge₀.₁O₀.₆₇N₀.₂₉ on 4H-SiC", "family": "amorphous insulators on GaN and silicon carbide", "design": {"channel": "4H-SiC", "host": "Mg", "guest": "Ge", "share": 0.1, "nitrogen": 0.3}, "what": "one cell of amorphous Mg₀.₉Ge₀.₁O₀.₆₇N₀.₂₉", "formula": "Mg62Ge7N20O46", "method": "Quenched from the melt with the learned potential PET-MAD, which also gave the vibrations, and relaxed with its cell in r²SCAN (our DFT code). The gap with vibrations is from one snapshot, so its difference from the gap at rest is noisy. A gap is at Γ. It passes over one filled level for every 20 anions, and up to as many empty ones that are spread over fewer than ten atoms. The optical permittivity is from r²SCAN in VASP.", "check_against_measurements": {"summary": "Barriers for holes were compared with 18 photoemission values from three groups, mostly of simple oxides on GaN. A change of insulator within one group's values was 0.63 eV off, against 1.03 eV for predicting no change, but among the metal oxides alone it was hardly better than predicting no change. Barriers for electrons failed the same check (1.6 eV off, no better than no change), and oxynitrides, the interface's own dipole and the other properties are unchecked.", "properties": {"barrier for holes": {"bar": "missed, with an error in a change of 0.63 eV, where 0.5 was allowed and predicting no change gives 1.03", "least_change_taken_as_resolved": "0.65 eV"}}, "failed": {"barrier for electrons": "an error in a change of 1.63 eV, against a bar of 0.50 and 1.60 for predicting no change"}}, "known_limit": "Against 12 measured cases on GaN and SiC, ten of this method's conduction edges were within about 0.8 eV, as often high as low. MgO's was about 3 eV too low, and that of an oxide of Al and Ti 1.5 eV too high. So a change in the barrier for electrons between insulators was no better than predicting none.", "caveats": ["By our own rule, a cell is partly crystallised if its cations' strongest Bragg peak is over half a perfect crystal's. Glassy ones have 0.15 to 0.4 of it, and some lie between.", "The hybrid's gaps of these glasses can miss those of real films by about 2 eV either way. Silica's is 9.9 eV against a measured 8.9 (Afanas'ev and Stesmans, 2000), and MgO's barriers on GaN are 2.3 eV for holes and 0.1 for electrons, against a measured 1.2 and 2.8 (Supardan and colleagues, 2019)."], "quench_ps": 14.1, "partly_crystallised": false, "density_g_cm3": 3.071, "optical_permittivity_zz": 3.385, "gap_ev": {"r2scan": 2.249, "hse06": 3.046, "dielectric_dependent_pbe0": 4.134, "dielectric_dependent_pbe0_with_vibrations": 3.954}, "cations": {"Ge": {"anions_around": 3.857, "median_bond_angstrom": 1.835}, "Mg": {"anions_around": 4.371, "median_bond_angstrom": 2.047}}, "largest_force_left_ev_angstrom": 0.031, "structure_from_learned_potential": {"lattice_angstrom": [[11.781, 0.0, 0.0], [0.0, 11.781, 0.0], [0.0, 0.0, 11.781]], "sites_fractional": [["Mg", 0.7863, 0.791, 0.3973], ["O", 0.9847, 0.7912, 0.9082], ["Mg", 0.5876, 0.1145, 0.1933], ["Mg", 0.8029, 0.0518, 0.0202], ["Mg", 0.4984, 0.0611, 0.9776], ["Mg", 0.9143, 0.5362, 0.6489], ["O", 0.4229, 0.5834, 0.0346], ["N", 0.8897, 0.6137, 0.0686], ["Mg", 0.4637, 0.0958, 0.7067], ["N", 0.5082, 0.8868, 0.9761], ["Mg", 0.3097, 0.2634, 0.586], ["O", 0.97, 0.1411, 0.6132], ["Mg", 0.4901, 0.8857, 0.1586], ["Mg", 0.2287, 0.2129, 0.3531], ["Ge", 0.4216, 0.4442, 0.1015], ["O", 0.1464, 0.5394, 0.8797], ["Mg", 0.1688, 0.5606, 0.6318], ["Mg", 0.7144, 0.8402, 0.1616], ["Mg", 0.8556, 0.2754, 0.5472], ["O", 0.3871, 0.775, 0.4807], ["Mg", 0.1653, 0.512, 0.0434], ["Mg", 0.8938, 0.2701, 0.0956], ["O", 0.4609, 0.4811, 0.2419], ["O", 0.7814, 0.8818, 0.0064], ["Mg", 0.6454, 0.509, 0.5636], ["Mg", 0.3002, 0.0189, 0.2093], ["N", 0.6562, 0.138, 0.0411], ["Mg", 0.0758, 0.2776, 0.6486], ["Mg", 0.0385, 0.669, 0.4591], ["N", 0.957, 0.5704, 0.3277], ["Mg", 0.126, 0.3946, 0.475], ["O", 0.9324, 0.8018, 0.4787], ["O", 0.1679, 0.9323, 0.5716], ["N", 0.4823, 0.5345, 0.4988], ["N", 0.871, 0.8034, 0.2362], ["Mg", 0.0898, 0.079, 0.501], ["O", 0.6171, 0.2505, 0.8451], ["Mg", 0.7413, 0.4693, 0.8479], ["O", 0.7323, 0.9055, 0.51], ["O", 0.7318, 0.2165, 0.6452], ["N", 0.3848, 0.9077, 0.7306], ["Mg", 0.8186, 0.6832, 0.9204], ["O", 0.315, 0.6226, 0.6642], ["O", 0.1364, 0.7942, 0.3622], ["N", 0.5231, 0.3712, 0.0092], ["O", 0.2098, 0.3972, 0.6411], ["O", 0.7874, 0.6052, 0.5651], ["O", 0.1923, 0.6346, 0.1566], ["Mg", 0.2084, 0.3953, 0.8165], ["Mg", 0.4428, 0.1264, 0.4084], ["Mg", 0.3314, 0.6203, 0.4908], ["N", 0.4778, 0.696, 0.8317], ["N", 0.1433, 0.3736, 0.3038], ["Mg", 0.7861, 0.5438, 0.3978], ["Mg", 0.1587, 0.5487, 0.2943], ["Mg", 0.3246, 0.7103, 0.082], ["Mg", 0.8868, 0.1367, 0.3037], ["Ge", 0.6527, 0.2828, 0.992], ["Ge", 0.1594, 0.3165, 0.1597], ["Mg", 0.5991, 0.9275, 0.6142], ["O", 0.7523, 0.7786, 0.7928], ["Mg", 0.6491, 0.8915, 0.8743], ["N", 0.3656, 0.1553, 0.9007], ["Mg", 0.3071, 0.6185, 0.8401], ["O", 0.1562, 0.2273, 0.5038], ["N", 0.0354, 0.382, 0.089], ["O", 0.5833, 0.7636, 0.6182], ["Ge", 0.2473, 0.9661, 0.6989], ["Ge", 0.2285, 0.1428, 0.8337], ["O", 0.5814, 0.7368, 0.1568], ["O", 0.6114, 0.0109, 0.7615], ["O", 0.9094, 0.1063, 0.133], ["Mg", 0.9994, 0.0986, 0.7785], ["Mg", 0.061, 0.0576, 0.172], ["O", 0.1784, 0.5618, 0.4586], ["Mg", 0.8107, 0.7763, 0.6205], ["Mg", 0.0368, 0.6534, 0.8207], ["N", 0.1981, 0.1642, 0.1725], ["O", 0.5908, 0.2042, 0.3331], ["O", 0.9741, 0.3927, 0.5743], ["O", 0.6721, 0.5946, 0.9515], ["O", 0.9115, 0.9162, 0.6764], ["O", 0.2916, 0.1132, 0.6727], ["Mg", 0.6494, 0.2078, 0.4975], ["Mg", 0.5528, 0.7051, 0.9988], ["O", 0.6722, 0.6772, 0.3761], ["Mg", 0.9449, 0.4633, 0.9678], ["O", 0.6273, 0.9584, 0.2478], ["Mg", 0.0356, 0.8305, 0.6142], ["Mg", 0.9945, 0.8784, 0.3455], ["N", 0.2691, 0.7706, 0.9292], ["Mg", 0.7057, 0.3343, 0.3063], ["Mg", 0.9368, 0.831, 0.0684], ["Mg", 0.8764, 0.8948, 0.8325], ["Mg", 0.9748, 0.4098, 0.2596], ["Mg", 0.7393, 0.5094, 0.0842], ["O", 0.3023, 0.0403, 0.3735], ["O", 0.3701, 0.2718, 0.4283], ["Mg", 0.6261, 0.6696, 0.7472], ["Ge", 0.4018, 0.8291, 0.8739], ["O", 0.02, 0.0419, 0.3472], ["Mg", 0.6647, 0.0125, 0.4007], ["Mg", 0.6164, 0.322, 0.699], ["Mg", 0.4189, 0.7541, 0.6569], ["Mg", 0.5853, 0.6012, 0.2564], ["O", 0.4597, 0.273, 0.6737], ["N", 0.151, 0.0017, 0.8177], ["Mg", 0.1723, 0.7952, 0.2042], ["Mg", 0.8487, 0.0259, 0.5663], ["O", 0.3284, 0.8508, 0.1874], ["Mg", 0.5418, 0.7049, 0.4716], ["O", 0.8579, 0.063, 0.8616], ["Mg", 0.4287, 0.4851, 0.6661], ["O", 0.4348, 0.0805, 0.138], ["O", 0.0849, 0.9034, 0.108], ["O", 0.5476, 0.0637, 0.5219], ["O", 0.7908, 0.1252, 0.4382], ["N", 0.0357, 0.6622, 0.6477], ["Mg", 0.1366, 0.8748, 0.9415], ["O", 0.3701, 0.4507, 0.8249], ["O", 0.7099, 0.4899, 0.2442], ["N", 0.283, 0.3787, 0.0777], ["Ge", 0.9073, 0.6541, 0.2115], ["O", 0.8602, 0.2941, 0.2625], ["O", 0.8909, 0.5466, 0.8274], ["Mg", 0.4463, 0.3015, 0.8516], ["Mg", 0.449, 0.4081, 0.3896], ["Mg", 0.3364, 0.2049, 0.0667], ["O", 0.7169, 0.3779, 0.4717], ["N", 0.7862, 0.3666, 0.9907], ["Mg", 0.5143, 0.5207, 0.8892], ["Mg", 0.2706, 0.8808, 0.4296], ["N", 0.6125, 0.4887, 0.7335], ["N", 0.1171, 0.2437, 0.8161], ["Mg", 0.7228, 0.1313, 0.7879]]}, "structure_after_r2scan": {"lattice_angstrom": [[11.818, -0.023, -0.17], [-0.023, 11.556, -0.034], [-0.17, -0.034, 12.005]], "sites_fractional": [["Mg", 0.7948, 0.7876, 0.4013], ["O", 0.9815, 0.7887, 0.9082], ["Mg", 0.5873, 0.1265, 0.1962], ["Mg", 0.8019, 0.0529, 0.0168], ["Mg", 0.4988, 0.0658, 0.9875], ["Mg", 0.9172, 0.5391, 0.6491], ["O", 0.4287, 0.585, 0.0373], ["N", 0.8915, 0.62, 0.0707], ["Mg", 0.4464, 0.0909, 0.7364], ["N", 0.5078, 0.8912, 0.9763], ["Mg", 0.3086, 0.258, 0.5849], ["O", 0.9683, 0.1361, 0.6084], ["Mg", 0.4929, 0.8902, 0.1563], ["Mg", 0.2251, 0.2103, 0.3547], ["Ge", 0.4284, 0.4434, 0.1029], ["O", 0.1479, 0.5384, 0.8821], ["Mg", 0.1719, 0.5611, 0.6302], ["Mg", 0.7181, 0.8487, 0.1598], ["Mg", 0.8569, 0.2743, 0.5463], ["O", 0.391, 0.774, 0.487], ["Mg", 0.1709, 0.5099, 0.043], ["Mg", 0.8964, 0.2715, 0.0946], ["O", 0.4747, 0.4789, 0.2411], ["O", 0.7829, 0.8809, 0.0058], ["Mg", 0.6495, 0.5036, 0.567], ["Mg", 0.3019, 0.0184, 0.2114], ["N", 0.6565, 0.1393, 0.0472], ["Mg", 0.0781, 0.275, 0.645], ["Mg", 0.0446, 0.6759, 0.4612], ["N", 0.9578, 0.573, 0.3324], ["Mg", 0.126, 0.3943, 0.4733], ["O", 0.9428, 0.8178, 0.4753], ["O", 0.1618, 0.9283, 0.572], ["N", 0.4858, 0.5258, 0.5021], ["N", 0.8687, 0.8048, 0.2392], ["Mg", 0.086, 0.0753, 0.498], ["O", 0.617, 0.245, 0.8462], ["Mg", 0.7428, 0.4672, 0.846], ["O", 0.7289, 0.8998, 0.5082], ["O", 0.7273, 0.2209, 0.6385], ["N", 0.3771, 0.909, 0.7347], ["Mg", 0.8198, 0.6849, 0.9207], ["O", 0.3201, 0.6199, 0.664], ["O", 0.1421, 0.7902, 0.3568], ["N", 0.5263, 0.3721, 0.0077], ["O", 0.211, 0.3947, 0.6418], ["O", 0.7877, 0.6091, 0.5691], ["O", 0.1989, 0.6318, 0.1573], ["Mg", 0.207, 0.395, 0.8136], ["Mg", 0.4419, 0.1279, 0.4021], ["Mg", 0.3367, 0.6138, 0.4944], ["N", 0.4775, 0.6986, 0.8337], ["N", 0.1454, 0.3751, 0.3053], ["Mg", 0.7905, 0.5427, 0.4053], ["Mg", 0.1595, 0.555, 0.2972], ["Mg", 0.3261, 0.7102, 0.0804], ["Mg", 0.8859, 0.1354, 0.2976], ["Ge", 0.6556, 0.2823, 0.9905], ["Ge", 0.1629, 0.3187, 0.1637], ["Mg", 0.592, 0.9366, 0.6041], ["O", 0.7463, 0.7775, 0.7983], ["Mg", 0.6393, 0.8911, 0.8676], ["N", 0.3616, 0.1518, 0.9017], ["Mg", 0.3074, 0.6181, 0.8383], ["O", 0.1544, 0.2245, 0.5019], ["N", 0.0386, 0.3848, 0.0913], ["O", 0.5881, 0.7659, 0.624], ["Ge", 0.237, 0.961, 0.7012], ["Ge", 0.2212, 0.141, 0.8333], ["O", 0.588, 0.7416, 0.1553], ["O", 0.6041, 0.0109, 0.7536], ["O", 0.9103, 0.1053, 0.1299], ["Mg", 0.9924, 0.0979, 0.7746], ["Mg", 0.0608, 0.0562, 0.1701], ["O", 0.1802, 0.5636, 0.4612], ["Mg", 0.7795, 0.7786, 0.6297], ["Mg", 0.0381, 0.6528, 0.8201], ["N", 0.1986, 0.1621, 0.1731], ["O", 0.5833, 0.2302, 0.3277], ["O", 0.9755, 0.3932, 0.5735], ["O", 0.6727, 0.5953, 0.9479], ["O", 0.8966, 0.9131, 0.68], ["O", 0.2787, 0.1126, 0.6796], ["Mg", 0.654, 0.2105, 0.485], ["Mg", 0.5555, 0.7082, 0.0003], ["O", 0.6729, 0.6766, 0.3819], ["Mg", 0.9463, 0.4668, 0.971], ["O", 0.6295, 0.9668, 0.2433], ["Mg", 0.0236, 0.8321, 0.6213], ["Mg", 0.0006, 0.878, 0.3388], ["N", 0.2676, 0.7695, 0.929], ["Mg", 0.7103, 0.3446, 0.2998], ["Mg", 0.9367, 0.8203, 0.0692], ["Mg", 0.8713, 0.8949, 0.8355], ["Mg", 0.9774, 0.4112, 0.2591], ["Mg", 0.7417, 0.5128, 0.0791], ["O", 0.3022, 0.0363, 0.3729], ["O", 0.3677, 0.271, 0.4314], ["Mg", 0.6215, 0.6655, 0.7545], ["Ge", 0.398, 0.8309, 0.8762], ["O", 0.0227, 0.0446, 0.3418], ["Mg", 0.6681, 0.0041, 0.3956], ["Mg", 0.6067, 0.314, 0.7009], ["Mg", 0.4214, 0.756, 0.6605], ["Mg", 0.5933, 0.6071, 0.2538], ["O", 0.4496, 0.2684, 0.684], ["N", 0.142, 0.9963, 0.8165], ["Mg", 0.178, 0.7937, 0.2028], ["Mg", 0.8522, 0.0147, 0.5558], ["O", 0.333, 0.8505, 0.1836], ["Mg", 0.5458, 0.7003, 0.4776], ["O", 0.8531, 0.0664, 0.8599], ["Mg", 0.4285, 0.4776, 0.6682], ["O", 0.4346, 0.0833, 0.1412], ["O", 0.0845, 0.8983, 0.1084], ["O", 0.5557, 0.0642, 0.4997], ["O", 0.7921, 0.1218, 0.4308], ["N", 0.0411, 0.6631, 0.6499], ["Mg", 0.1328, 0.872, 0.9431], ["O", 0.3689, 0.4509, 0.8272], ["O", 0.7227, 0.5017, 0.2378], ["N", 0.2883, 0.3775, 0.0831], ["Ge", 0.8986, 0.6515, 0.216], ["O", 0.8602, 0.2952, 0.2569], ["O", 0.8919, 0.547, 0.8285], ["Mg", 0.4442, 0.3014, 0.857], ["Mg", 0.461, 0.3983, 0.3851], ["Mg", 0.3295, 0.202, 0.066], ["O", 0.728, 0.3832, 0.4638], ["N", 0.7888, 0.3672, 0.9882], ["Mg", 0.5142, 0.5206, 0.8927], ["Mg", 0.2705, 0.8783, 0.4351], ["N", 0.6109, 0.4848, 0.734], ["N", 0.111, 0.2445, 0.8137], ["Mg", 0.721, 0.1295, 0.7776]]}, "run_times": ["r²SCAN and HSE06 on the channel's crystal in our DFT code (8 atoms): 8 s on 16 vCPUs (Intel Xeon).", "melt, quench and vibrations of the glass with PET-MAD, 6 runs (135 atoms): 2,316 to 2,453 s each on 4 vCPUs (AMD EPYC).", "r²SCAN relaxation of the glass in our DFT code, 6 runs (135 atoms): 157 to 928 s each on 16 vCPUs (Intel Xeon).", "levels of the glass in our DFT code, once with HSE06 and twice with dielectric-dependent PBE0, 6 runs (135 atoms): 361 to 932 s each on 16 vCPUs (AMD EPYC, Intel Xeon).", "melt and quench of the insulator on the channel with PET-MAD, 10 runs (306 atoms): 830 to 3,244 s each on 16 vCPUs (AMD EPYC, Intel Xeon).", "r²SCAN relaxation of the stack in our DFT code, 10 runs (402 atoms): 279 to 950 s each on 16 vCPUs (AMD EPYC, Intel Xeon)."]}